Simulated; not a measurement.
{"formula": "K2AgF4", "space_group": "P2_1/c", "property": "refractive index and optical absorption", "method": {"name": "r²SCAN by independent particles, moved to HSE06's gap, without excitons, local fields, phonons or spin–orbit coupling", "program": "dft", "known_error": "We have no test on magnets, and in our tests on 54 other crystals with direct gaps over 1.2 eV, it missed the refractive index measured below the gap by 3% on average."}, "notes": ["In a magnet one shift for all transitions is crude, and those within an ion's own shell, which colour many such crystals, are missing.", "The onsets share the error of HSE06's gap. We have no test on such magnets, and in our tests on 44 magnetic insulators of 3d metals HSE06 missed the measured gap by 0.7 eV on average.", "The remaining notes are on the crystal's structure and ground state.", "r²SCAN can choose the wrong magnetic order, or give one to a crystal that really has none."], "caution": "The crystal's structure or ground state is in some doubt; see the notes after the results.", "structure": {"cell": {"a": 3.75, "b": 10.12, "c": 6.388, "beta": 91.57}, "sites": [["K", "4e", 0.4829, 0.1822, 0.5827], ["Ag", "2a", 0, 0, 0], ["F", "4e", 0.0136, 0.6904, 0.6271], ["F", "4e", 0.4072, 0.0536, 0.2198]], "relaxed_in": "r²SCAN", "starting_structure": "a calculated one from the Materials Project"}, "values": {"refractive_index_at_long_wavelengths": 1.52, "electronic_permittivity": 2.31, "refractive_index_at_589_nm": 1.54, "refractive_index_at_589_nm_by_polarisation": {"at 42° from c": 1.46, "along b": 1.57, "at 44° from a": 1.6}, "birefringence_at_long_wavelengths": 0.122, "birefringence_at_589_nm": 0.142, "abbe_number": 29, "onset_of_direct_absorption_at_1_per_μm_eV": 3.54, "onset_above_band_gap_eV": 0.54, "onset_of_direct_absorption_at_10_per_μm_eV": 5.12, "direct_absorption_at_589_nm_per_μm": 0, "efficiency_of_an_ideal_solar_cell_0.5_μm_thick_by_direct_absorption_percent": 0.9}, "ground_state": {"method": "r²SCAN", "program": "dft", "energy_above_hull_meV_per_atom": 0, "magnetic_order": "ferromagnetic", "kind_of_order_is_decided_in_this_method": false}, "notes_on_the_results": {"notes": ["Every transition is moved up by 1.72 eV, which makes the least direct gap 3.48 eV, as in HSE06. The band gap in HSE06 is 3.00 eV, and without a phonon or the flip of a spin nothing is absorbed between the two.", "The transition across r²SCAN's least direct gap, at Γ, is forbidden or nearly so: its Kane energy 2|p|²/m is under 0.01 eV. The first transition at that point whose mean Kane energy is 1 eV or more lies 2.58 eV higher.", "Some polarisation reaches 1 per μm at 3.52 eV, and at 3.81 eV all of them do, a spread of 0.29 eV. The first polarisation lies at 16° from a and the last at 4° from c, 68° apart.", "Up to 10 eV, the mean ε₂, smoothed, has peaks of 0.25 at 3.8 eV, 2.3 at 5.4 eV and 3.6 at 6.0 eV.", "Sunlight (AM1.5G) offers 1.9 mA/cm² above the band gap of 3.00 eV, of which a film 500 nm thick on a mirror, with no reflection at its front, absorbs 0.4 by direct transitions. With only the radiative loss of a perfect absorber with that gap, a film's efficiency would be 0.9%.", "The remaining notes are on the crystal's structure and ground state.", "The magnetic order is undecided, since the lowest states are too close to rank with confidence.", "The gap depends on the order: in r²SCAN and on the same k-points, another state, with opposed spins and no net moment, has a gap that is 0.06 eV wider.", "Without a U, the gap in r²SCAN of a compound with moments on an open d shell can be several times too narrow."]}, "run_times": {"this_property": ["HSE06 single point with band energies (14 atoms, 30 k-points, bands at 7 k-points, spin-polarised): 36 s on 16 vCPUs (AMD EPYC).", "r²SCAN single point with independent-particle optics, 2 runs (14 atoms, 168 k-points, spin-polarised): 35 s (1 k-point for the optics, 22 empty bands) and 5.0 min (49 empty bands) on 16 vCPUs (AMD EPYC).", "Together these used 98 vCPU-minutes."]}}